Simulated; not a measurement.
{"formula": "Sb2Te5", "space_group": "C2/m", "property": "Seebeck coefficient against doping and temperature", "of": {"carriers": "holes"}, "method": {"name": "Boltzmann equation at a constant relaxation time, on HSE06's bands with spin–orbit coupling, as our own script fitted them to its levels and r²SCAN's", "program": "The DFT code and BoltzTraP2 26.3.1", "known_error": "In our tests on 16 doped crystals with gaps under 1 eV in r²SCAN, it missed 66 measured coefficients by 20 μV/K in the median, and nine in ten by under 70. Our checks add no k-points between the lines that a note describes, so a value can occasionally be off by several times what they show, above all where many bands cross near an edge, as in a supercell."}, "notes": ["The undoped values hang on the gap, and the coefficient above all on the assumption that electrons and holes have the same relaxation time. At 300 K they hold only for a perfect crystal, since a real one's defects can outnumber so few carriers.", "Each mass is that of one parabolic band with as many holes and the same conductivity or Seebeck coefficient. Those are of the holes alone, and count the undoped crystal's own among them.", "While one sign of carrier conducts, the coefficient depends on how the relaxation time changes with energy, and not on its length. The second set of values has scattering in proportion to the density of states, which in doped crystals missed measurements by more, nearly always falling short, and sometimes had the wrong sign.", "The highest power factor is sought among the dopings of 10¹⁷ to 10²¹ per cm³ that give the coefficient the carriers' own sign, and leave the Fermi level within 0.5 eV of the gap.", "Doping only moves the Fermi level in the static crystal's bands, which is crude at 10²¹ per cm³. Phonon drag and polarons are left out, and whether the crystal can be so doped or so heated isn't calculated.", "The remaining notes are on the crystal's structure and ground state.", "Without spin–orbit coupling, a narrow gap in r²SCAN+rVV10 of a compound of Sb, Te, Hg or Tl can be too wide as well as too narrow.", "With spin–orbit coupling a gap in r²SCAN+rVV10 is usually too narrow, so it needn't be nearer the real one than the gap without."], "caution": "Some of these results are doubtful; see the notes after them.", "values": {"net_doping_per_cm3": [1e+18, 1e+19, 1e+20, 1e+21], "seebeck_coefficient_microvolt_per_K": {"300 K": [425, 232, 81, 26], "600 K": [395, 323, 150, 42], "900 K": [-48, 288, 200, 60]}, "seebeck_coefficient_with_scattering_by_density_of_states_microvolt_per_K": {"300 K": [382, null, 41, 14], "600 K": [253, 265, 92, 13], "900 K": [-148, 176, 134, 15]}, "seebeck_coefficient_by_axis_microvolt_per_K": {"best conducting": {"300 K": [432, 238, 85, 32], "600 K": [387, 331, 158, 51], "900 K": [-62, 291, 211, 68]}, "second": {"300 K": [null, 226, 78, 14], "600 K": [419, 315, 141, 25], "900 K": [-2, 298, 186, 40]}, "third": {"300 K": [415, 219, 71, 11], "600 K": [279, 302, 129, 34], "900 K": [-164, 173, 176, 107]}}, "conductivity_over_relaxation_time_1e18_per_ohm_m_s": {"300 K": [0.089, 0.87, 6.9, 46], "600 K": [0.086, 0.72, 6.3, 43], "900 K": [0.43, 0.72, 5.7, 39]}, "conductivity_over_relaxation_time_by_axis_1e18_per_ohm_m_s": {"best conducting": {"300 K": [0.13, 1.3, 11, 92], "600 K": [0.14, 1.2, 10, 86], "900 K": [0.76, 1.2, 9.8, 78]}, "second": {"300 K": [null, 1.1, 8.5, 43], "600 K": [0.1, 0.9, 7.6, 40], "900 K": [0.45, 0.84, 6.6, 36]}, "third": {"300 K": [0.014, 0.13, 0.9, 3.2], "600 K": [0.013, 0.099, 0.79, 3.0], "900 K": [0.085, 0.1, 0.67, 3.3]}}, "undoped_seebeck_coefficient_microvolt_per_K": {"300 K": null, "600 K": -160, "900 K": -120}, "undoped_seebeck_coefficient_with_scattering_by_density_of_states_microvolt_per_K": {"300 K": null, "600 K": -293, "900 K": -190}, "undoped_seebeck_coefficient_by_axis_microvolt_per_K": {"best conducting": {"300 K": -331, "600 K": -195, "900 K": -134}, "second": {"300 K": null, "600 K": -96, "900 K": -81}, "third": {"300 K": -241, "600 K": -197, "900 K": -203}}, "undoped_conductivity_over_relaxation_time_1e18_per_ohm_m_s": {"300 K": 0.00019, "600 K": 0.054, "900 K": 0.45}, "undoped_conductivity_over_relaxation_time_by_axis_1e18_per_ohm_m_s": {"best conducting": {"300 K": 0.00032, "600 K": 0.094, "900 K": 0.8}, "second": {"300 K": 0.00022, "600 K": 0.057, "900 K": 0.46}, "third": {"300 K": 3.7e-05, "600 K": 0.011, "900 K": 0.091}}, "undoped_carriers_of_each_sign_per_cm3": {"300 K": 750000000000000.0, "600 K": 2.6e+17, "900 K": 2.6e+18}, "fermi_level_below_the_valence_band_top_eV": {"300 K": [-0.07, 0.0, 0.11, 0.41], "600 K": [-0.19, -0.07, 0.08, 0.4], "900 K": [-0.25, -0.16, 0.04, 0.38]}, "conductivity_mass_in_electron_masses": {"300 K": [0.32, 0.33, 0.41, 0.61], "600 K": [0.39, 0.39, 0.45, 0.66], "900 K": [0.45, 0.46, 0.49, 0.72]}, "seebeck_mass_in_electron_masses": {"300 K": [0.59, 0.58, 0.61, 0.87], "600 K": [0.62, 0.62, 0.66, 0.71], "900 K": [0.66, 0.67, 0.69, 0.68]}, "highest_power_factor_over_relaxation_time_1e10_W_per_m_K2_s": {"300 K": 5.4, "600 K": 14, "900 K": 25}, "doping_at_that_power_factor_per_cm3": {"300 K": 3e+19, "600 K": 1e+20, "900 K": 3e+20}, "seebeck_coefficient_at_that_power_factor_microvolt_per_K": {"300 K": 155, "600 K": 129, "900 K": 140}, "gap_of_these_bands_eV": 0.49}, "structure": {"cell": {"a": 15.301, "b": 4.145, "c": 9.238, "beta": 110.61}, "sites": [["Sb", "4i", 0.3756, 0, 0.6731], ["Te", "2a", 0, 0, 0], ["Te", "4i", 0.1339, 0, 0.5429], ["Te", "4i", 0.4239, 0, 0.1633]], "relaxed_in": "r²SCAN+rVV10", "starting_structure": "a calculated one from the Open Quantum Materials Database"}, "ground_state": {"method": "r²SCAN+rVV10", "program": "dft", "energy_above_hull_meV_per_atom": 109, "magnetic_order": "none"}, "notes_on_the_results": {"notes": ["The bands are r²SCAN's, corrected by a fit to HSE06's own levels at 37 k-points. Near the edges the fit misses a point that is left out of it by about 6 meV, on average.", "The bands have a gap of 0.49 eV, against a gap of 0.31 eV in r²SCAN with spin–orbit coupling. HSE06 was made self-consistent on a thin k-mesh, which can widen a narrow gap by about 0.05 eV.", "Within 0.3 eV of their top, the valence bands have maxima at a point near k = (0.25, 0, −0.4) (2 valleys). Here k is in the reciprocal axes of the conventional cell. Valleys with a barrier of under 15 meV between them count as one. Where two bands cross, the interpolation can make the crossing look like a valley.", "The sums count the calculated bands' states within 1.2 eV of the band edges, with BoltzTraP2's limit on the Fermi function's argument (fd._FD_XMAX) set to 60. For the second set, our script finds the mean squared velocity at each energy in bins of 0.005 meV, on up to eight randomly shifted k-meshes.", "BoltzTraP2 interpolated the bands from 2,023 k-points that symmetry leaves distinct, and misses further points near the edges by about 1 meV. The crystal's lattice planes lie up to 8.6 Å apart, so each k-point near a band edge was put on a line of 12 across the zone, at right angles to those planes. As a check, the sums were repeated with lines of half as many, and with a Fourier series that is smoother from one line to the next, each time with other random shifts. That changes the given tables of Seebeck coefficients and conductivities by 5% or less, with a coefficient's size taken as at least 86 μV/K and at most 500. Any that it changes by over 5%, or doesn't give, is null, as is an axis's coefficient wherever its conductivity is. So is any mass or power factor that rests on one, or itself changes by over 10%, or whose best doping isn't settled.", "The undoped crystal's own electrons and holes change the coefficient by 10 μV/K or more up to 10¹⁸ per cm³ at 600 K and up to 10¹⁹ at 900 K, and the second set's often at heavier doping and lower temperature too. Those values, of which some even have their sign reversed, hang on the gap, and on giving electrons and holes the same relaxation time.", "The values without an axis are for grains of all orientations side by side. In so low a symmetry the axes are the conductivity's principal ones, which are found anew at each doping and temperature. It can conduct under 5% as well along the third as it does at best, so the coefficient there is of little use, and a few carriers of the other sign can set it."]}, "run_times": {"this_property": ["r²SCAN single point, 2 runs (7 atoms): 6 s (36 k-points) and 14 s (144 k-points) on 4 vCPUs (AMD EPYC).", "r²SCAN single point with band energies (7 atoms, 96 k-points, bands at 158 k-points): 12 s on 16 vCPUs (AMD EPYC).", "r²SCAN single point with band energies, 3 runs (7 atoms, 96 k-points): from 16 s (bands at 40 k-points) to 18 s (bands at 20 k-points) on 4 vCPUs (AMD EPYC), summing to 51 s.", "r²SCAN+SOC single point with band energies, 10 runs (7 atoms, 80 k-points): from 11 s (bands at 7 k-points) to 36 s (bands at 118 k-points) on 16 vCPUs (AMD EPYC), summing to 4.3 min.", "Gaussian-process model of a hybrid's correction to the bands, 3 runs: 2 to 3 s each on 4 vCPUs (Intel Xeon), summing to 7 s.", "HSE06+SOC single point with band energies, 2 runs (7 atoms, 16 k-points, light settings): 71 s (bands at 12 k-points) and 1.8 min (bands at 18 k-points) on 16 vCPUs (AMD EPYC).", "r²SCAN+SOC single point with band energies, 11 runs (7 atoms, 80 k-points): from 49 s (bands at 127 k-points) to 86 s (bands at 128 k-points) on 16 vCPUs (Intel Xeon), summing to 12 min.", "BoltzTraP2, band interpolation and Boltzmann transport (7 atoms, 8 bands, 2,023 irreducible k-points): 1.7 min on 16 vCPUs (AMD EPYC).", "BoltzTraP2, band interpolation and Boltzmann transport, 2 runs (7 atoms, 8 bands): 42 s (2,023 irreducible k-points) and 87 s (1,651 irreducible k-points) on 4 vCPUs (AMD EPYC).", "BoltzTraP2, band interpolation and search for valleys (7 atoms, 8 bands, 628 irreducible k-points): 23 s on 4 vCPUs (AMD EPYC).", "Together these used 5.9 vCPU-hours."]}}